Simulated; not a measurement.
{"formula": "MgSn2O3", "space_group": "Pnma", "property": "point defect", "of": {"defect": "interstitial Mg"}, "method": {"name": "HSE06 supercell at one k-point, with the atoms held where r²SCAN left them after a search in PBEsol, and corrected for its size", "program": "VASP 6.6.1, with our DFT code for the band gap and the permittivities, and pydefect 0.10.1 for the correction"}, "notes": ["Charges from +2 to 0 were calculated, in a supercell of 96 atoms whose images lie 9.6 Å apart. There, at one mean-value k-point, away from Γ, VASP relaxed eight defect structures with PBEsol, and then, with r²SCAN, the best at each charge that the defect held. A relaxation stops, often at its first step in the second functional, once it is predicted to gain under 4 meV more in the first or 8 meV in the second, and that gain is counted. One that runs out of steps may have up to 50 meV left. The size correction (after Kumagai and Oba) uses a static permittivity of 12 to 20 by axis.", "VASP then ran HSE06 on four of the defect's structures and on the perfect cell, with the atoms held. Those are the states that were stable in r²SCAN or might become so, and the hybrid hasn't tested any other charge. The valence-band top is the perfect cell's highest level, moved by r²SCAN's step from its k-point to the true top, and the gap of 1.6 eV is HSE06's by our DFT code. These values leave out spin–orbit coupling, which hardly changes the ground state's gap.", "Only its likeliest places were calculated, so a lower one may have been missed. Only the nearest neighbours are listed, so longer bonds may be left out.", "The remaining notes are on the crystal's structure and ground state.", "The gap in r²SCAN is typically 20 to 30% too narrow, by our tests."], "caution": "Some of these results are doubtful; see the notes after them.", "values": {"host_band_gap_eV": 1.62, "stable_charges": [2, 0], "further_charges_may_be_stable": true, "transition_levels": [{"charges": "+2/0", "above_valence_band_eV": 1.12, "below_conduction_band_eV": 0.51}]}, "structure": {"cell": {"a": 6.298, "b": 3.62, "c": 16.485}, "sites": [["Mg", "4c", 0.2205, 0.25, 0.1681], ["Sn", "4c", 0.2677, 0.25, 0.5037], ["Sn", "4c", 0.3571, 0.25, 0.8326], ["O", "4c", 0.0409, 0.25, 0.2675], ["O", "4c", 0.088, 0.25, 0.0513], ["O", "4c", 0.1771, 0.25, 0.6346]], "relaxed_in": "r²SCAN", "starting_structure": "a calculated one from the Open Quantum Materials Database"}, "ground_state": {"method": "r²SCAN", "program": "our DFT code", "energy_above_hull_meV_per_atom": 101, "magnetic_order": "none"}, "notes_on_the_results": {"notes": ["As the Fermi level rises through the gap, the defect's charge goes from +2 to 0. (+2/0) lies 1.12 eV above the valence-band top and 0.51 eV below the conduction-band bottom. It takes more than one electron at once (negative U), and there the charge +1 lies 0.21 eV higher. No negative state was found to be stable in the gap.", "Counting from the valence-band top, the study from r²SCAN's energies, in the same gap, has (+2/0) at 1.05 eV.", "At a charge of +2, it has 5 O at 2.07 to 2.39 Å and 1 Mg at 2.52 Å. At a charge of 0, it has 4 O at 2.01 to 2.13 Å, and one Sn atom has moved 1.3 Å away from it.", "No run was made at a negative charge, since the search stops where PBEsol shows no level of the defect's own for more electrons, so such a state isn't ruled out."], "on_the_method": {"known_error": "This sort of defect wasn't checked systematically, but donors' levels deeper than 0.1 eV were 0.3 eV from measured ones on average, and anion vacancies' 0.5 eV."}}, "run_times": {"this_property": ["Our DFT code, r²SCAN single point (24 atoms, 30 k-points): 14 s on 4 vCPUs (AMD EPYC).", "Our DFT code, HSE06 single point with band energies (24 atoms, 64 k-points, bands at 1 k-point): 2.7 min on 32 vCPUs (AMD EPYC).", "Our DFT code, r²SCAN single point with band energies (24 atoms, 64 k-points, bands at 4 k-points): 30 s on 4 vCPUs (AMD EPYC).", "Our DFT code, r²SCAN DFPT Γ-point phonons, permittivity and Born charges with their ground state (24 atoms, 48 k-points, 231-point k-mesh for the density and further k-points of its own for the field's response): 4.8 min on 16 vCPUs (AMD EPYC).", "pydefect, finite-size charge corrections, 18 runs: 2 to 6 s each on 4 vCPUs, summing to 62 s.", "Its runs, timed or not, include those on the perfect crystal, and the semilocal search for the defect's structures."]}}